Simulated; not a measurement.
{"formula": "Sb2(SO4)3", "space_group": "R-3c", "property": "electric field gradients and quadrupole couplings", "method": {"name": "r²SCAN", "program": "dft", "known_error": "In our tests on 74 crystals, 83 quadrupole couplings of various elements lay typically 10% from the measured ones, and within 25% four times in five, though small ones can be far off."}, "notes": ["The gradients are for atoms at rest. Vzz is the tensor's principal value of largest size. A coupling is the size of eQVzz/h, for the isotope's tabulated quadrupole moment Q (Stone, IAEA, INDC(NDS)-0833, 2021). A site's number counts its element's sites in the structure's order.", "Spin–orbit coupling is left out, which can move the gradients at and beside Sb. In our tests it moved some heavy elements' by next to nothing, and Bi's in Bi₂Se₃ by over half.", "The remaining notes are on the crystal's structure and ground state.", "The gap in r²SCAN is typically 20 to 30% too narrow, by our tests.", "With spin–orbit coupling a gap in r²SCAN is usually too narrow, so it needn't be nearer the real one than the gap without."], "structure": {"cell": {"a": 9.269, "c": 20.336}, "sites": [["Sb", "12c", 0, 0, 0.1477], ["S", "18e", 0.3459, 0, 0.25], ["O", "36f", 0.0007, 0.2634, 0.1896], ["O", "36f", 0.0364, 0.1832, 0.5815]], "relaxed_in": "r²SCAN", "starting_structure": "a calculated one from the Alexandria database"}, "values": {"sites": {"Sb": {"Vzz_1e21_V_per_m2": -26.0, "asymmetry": 0.0, "Vzz_axis": "along c", "isotope": "121Sb", "quadrupole_coupling_size_MHz": 341, "highest_NQR_line_MHz": 102}, "S": {"Vzz_1e21_V_per_m2": -3.92, "asymmetry": 0.63, "isotope": "33S", "quadrupole_coupling_size_MHz": 6.58, "highest_NQR_line_MHz": 3.5}, "O1": {"Vzz_1e21_V_per_m2": 13.4, "asymmetry": 0.1, "isotope": "17O", "quadrupole_coupling_size_MHz": 8.27, "highest_NQR_line_MHz": 2.48}, "O2": {"Vzz_1e21_V_per_m2": 15.6, "asymmetry": 0.33, "isotope": "17O", "quadrupole_coupling_size_MHz": 9.68, "highest_NQR_line_MHz": 2.85}}}, "ground_state": {"method": "r²SCAN", "program": "dft", "energy_above_hull_meV_per_atom": 18, "magnetic_order": "none"}, "notes_on_the_results": {"notes": ["By Löwdin's projections, Sb's p orbital along the axis of Vzz holds 0.66 electrons, and the two across it 0.46 each on average. These counts move charge from anions to cations, so they compare only between sites with like neighbours, and to about 0.03 electron. In our tests such counts followed large changes of a gradient, but not always those of about 10%.", "The remaining notes are on the crystal's structure and ground state.", "The crystal lies 18 meV per atom above another structure of this formula, one from OQMD in space group P2_1/c."]}, "run_times": {"this_property": ["r²SCAN single point with electric field gradients (34 atoms, 80 k-points): 17 s on 16 vCPUs (Intel Xeon).", "r²SCAN single point (34 atoms, 80 k-points): 14 s on 16 vCPUs (Intel Xeon).", "Together these used 8.3 vCPU-minutes."]}}